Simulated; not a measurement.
{"formula": "RbCdFe2Cl8", "space_group": "C2/m", "property": "orbital make-up of the electronic states", "method": {"name": "r²SCAN+U+rVV10 (U = 2.5 eV on Fe), with Löwdin's projections of the states", "program": "our DFT code", "known_error": "In our tests on eleven compounds of Cr to Ni, VASP's U, which acts on other orbitals than our DFT code's, gave the d states 1 to 9 points more of the valence edge, in one made the lowest empty state another band's, and moved the d states' centre up by up to 0.4 eV and the anion's p down by up to 0.6 in the five where those were compared, while another choice of orbitals often changes a share by 10 to 60% of itself."}, "notes": ["Our DFT code projects the states on free atoms' orbitals, made orthogonal by Löwdin's method, and our own script averages over energy, so counts and shares are approximate.", "A shell's centre is the mean energy of the middle 80% of its filled states, over all its element's atoms, and its marks are the means around their 10% and 90% points. Its count includes its share of the bonds, so a formally empty shell has one too.", "In our tests against measurement (in arXiv:1505.05245 and arXiv:2007.11150), r²SCAN put the d states of Zn and Cd 1.6 to 3.2 eV too high.", "Energies are from the Fermi level, and states are counted down to −12 eV, or −17 for Rb 4p, Cd 4d and Cl 3p. A shell may have gaps between its marks, so its centre is a mean and needn't be a level. Weight in a distant band can pull a mark far out, and the centre too.", "The U lowers the filled states of the shell that it acts on and raises the empty ones, so these figures depend on its size.", "Densities of states are of both spins, and are converged to about 5%, except beside narrow peaks and in dips. Those at the Fermi level are averaged over about 0.1 eV, so beside a steep edge they take in its tail.", "The empty d shell of Rb isn't projected on, though those of Ca, Sr and Ba are. So the other atoms' figures take in part of that weight, and can read up to about a fifth higher than they would beside one of those three.", "The rest of the states lies in shells that aren't named, such as most elements' outer s, or in no orbital, as between the atoms. Most metals' empty p shells aren't projected on, so their neighbours' counts and shares take in part of that weight.", "These states are calculated without spin–orbit coupling, which would split Rb 4p.", "The remaining notes are on the crystal's structure and ground state.", "r²SCAN+U+rVV10 can choose the wrong magnetic order, or give one to a crystal that really has none."], "caution": "The crystal's structure or ground state is in some doubt; see the notes after the results.", "values": {"filled_shells": {"Rb 4p": {"electrons_per_atom": 6.0, "centre_eV": -10.05, "lower_mark_eV": -10.1, "upper_mark_eV": -10.0}, "Cd 4d": {"electrons_per_atom": 10.0, "centre_eV": -8.19, "lower_mark_eV": -8.4, "upper_mark_eV": -7.6}, "Fe 3d": {"electrons_per_atom": 6.0, "centre_eV": -5.55, "lower_mark_eV": -6.7, "upper_mark_eV": -1.6}, "Cl 3p": {"electrons_per_atom": 5.6, "centre_eV": -2.98, "lower_mark_eV": -4.9, "upper_mark_eV": -1.9}}, "states_at_the_fermi_level_per_eV_per_atom": 0.68, "mean_states_per_eV_per_atom_in_ranges_from_the_fermi_level": {"−1.5 to 0 eV": 0.06, "−0.3 to 0 eV": 0.27, "0 to 0.3 eV": 0.28, "0 to 1.5 eV": 0.057}, "shares_at_the_fermi_level_percent": {"Fe 3d": 81, "Cl 3p": 18, "the rest": 2}, "states_at_the_fermi_level_per_eV_per_atom_of_its_element": {"Cd 4d": 0.01, "Fe 3d": 3.29, "Cl 3p": 0.18}}, "structure": {"cell": {"a": 10.063, "b": 7.207, "c": 9.322, "beta": 99.38}, "sites": [["Rb", "2a", 0, 0, 0], ["Cd", "2c", 0, 0, 0.5], ["Fe", "4i", 0.394, 0, 0.7153], ["Cl", "4i", 0.2565, 0, 0.4974], ["Cl", "4i", 0.3197, 0, 0.9263], ["Cl", "8j", 0.0328, 0.2488, 0.7114]], "relaxed_in": "r²SCAN+U+rVV10 (U = 2.5 eV on Fe)", "starting_structure": "a calculated one from the Alexandria database"}, "ground_state": {"method": "r²SCAN+U+rVV10", "program": "our DFT code", "energy_above_hull_meV_per_atom": 83, "magnetic_order": "ferromagnetic", "kind_of_order_is_decided_in_this_method": false}, "notes_on_the_results": {"notes": ["Within 1.5 eV of the Fermi level the density of states, per eV and atom and averaged over about 0.1 eV, is highest (0.68) at the Fermi level. It stays above half of that from −0.13 to +0.13 eV. Unaveraged, it is under 0.002, as in a gap or a very light band, from about +0.13 to +1.63 eV.", "The remaining notes are on the crystal's structure and ground state.", "The magnetic order is undecided, since the lowest states are too close to rank with confidence.", "The electrons with a U may settle in several states, and this is the lowest that a search found in this cell.", "The ground state's Fermi level lies about 0.1 eV above a gap of about 1.3 eV, with 1 electron between them for every 12 atoms, and about 0.1 eV below a gap of about 1.5 eV, with 1 hole between them for every 12 atoms.", "The crystal comes out as a metal with its U, which suits insulators: a U favours moments, and an order of charges or orbitals that would open a gap can be missed."]}, "run_times": {"this_property": ["Our DFT code, r²SCAN+U+rVV10 single point with density of states (12 atoms, 144 k-points, 847-point k-mesh for the density of states, spin-polarised): 3.5 min on 16 vCPUs (Intel Xeon)."]}}